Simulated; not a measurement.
{"formula": "Ta3GaC2", "space_group": "P6_3/mmc", "property": "dilute substitutional solute", "of": {"solute": "Ti"}, "method": {"name": "r²SCAN supercell, relaxed in a fixed cell and corrected for its strain", "program": "dft", "known_error": "In pure non-magnetic metals, plain r²SCAN missed 22 measured heats of solution by 0.13 eV on average and up to 0.5, 32 changes of volume by 0.6 Å³ and up to 3.8, with transition metals' the worst, and 18 bindings with a vacancy by 0.07 eV and up to 0.2, and all three heats at saturation were 0.3 to 0.7 eV too high; no compound was checked."}, "notes": ["One atom of Ti took the place of one of Ta or Ga or C in a supercell of 108 atoms that repeats every 9.3 Å, and the atoms were relaxed in the fixed cell. Each of four unlike sites was calculated.", "An element's sites are numbered in the order in which the structure lists them.", "The values leave out spin–orbit coupling."], "caution": "Some of these results are doubtful; see the notes after them.", "structure": {"cell": {"a": 3.095, "c": 18.964}, "sites": [["Ta", "2a", 0, 0, 0], ["Ta", "4f", "1/3", "2/3", 0.1354], ["Ga", "2b", 0, 0, 0.25], ["C", "4f", "1/3", "2/3", 0.5689]], "relaxed_in": "r²SCAN", "starting_structure": "a calculated one, made by putting other elements into a structure from the Materials Project or the Crystallography Open Database and relaxing it with the learned potential PET-OMat"}, "values": {"replaces": "Ta", "site": ["Ta", "2a", 0, 0, 0], "heat_of_solution_from_its_element_eV": -1.86, "chemical_potential_of_the_replaced_atom_for_that_heat_from_its_element_eV": -0.95, "heat_of_solution_at_saturation_eV": -0.18, "change_of_volume_Å3_per_solute_atom": -1.8}, "ground_state": {"method": "r²SCAN", "program": "dft", "energy_above_hull_meV_per_atom": 0, "magnetic_order": "none"}, "notes_on_the_results": {"notes": ["Its heat of solution on Ta1 is −1.86 eV, counted from ω-Ti (space group P6/mmm, lower in r²SCAN than its usual form), so dissolving it gives off heat. That is for the growth of the host that favours the solute most, with a chemical potential, counted from the element at 0 K, of −0.95 eV for Ta, in equilibrium with elemental Ga and solid Ta₄GaC₃ from our own calculations. The heat would be −1.66 eV on Ta2, 0.46 eV on Ga and 6.70 eV on C, in the growth that favours each. So those differences needn't be site preferences. The Ti prefers the site of Ta1 to that of Ga by 2.60 eV where the host is grown poorest in Ta, and the site of Ta1 to that of Ga by 2.00 eV where it is poorest in Ga or C. At saturation the heat on Ta1 is −0.18 eV, with chemical potentials, counted from the elements at 0 K, of −1.34 eV for Ti and −0.62 eV for Ta, in equilibrium with solid Ti₂TaGaC₂ (structure by analogy). That heat depends on how stable solid Ti₂TaGaC₂ really is, for which only a predicted structure was used. With little or no cost even then, it may dissolve far beyond the dilute limit, or form a compound that isn't listed.", "With the Ti on Ta1, relaxing moves the nearest atoms: 6 C by 0.02 Å inwards. The Ti stays on the site, and as nearest neighbours has 6 C at 2.20 Å. By the cell's stress and the host's bulk modulus, each atom of Ti would shrink the crystal by 1.8 Å³, or 14% of a mean atom's volume. The Ti has next to no moment.", "On Ta2 the Ti would change the volume by −0.9 Å³, has next to no moment, and has 3 C at 2.15 Å. On Ga it would change the volume by +3.2 Å³, has a moment of 0.55 μB, and has 6 Ta at 2.86 Å and 6 Ga at 3.01 Å. On C it would change the volume by +16.6 Å³, ends 1.17 Å off the site, has next to no moment, and has 3 Ta at 2.12 to 2.35 Å.", "No site between the atoms was calculated. Each cell was relaxed again after the Ti had been pushed 0.3 Å off its place, so that no symmetry could hold it. That lowered the cell's energy by 0.16 eV for the lone Ti on C, and the results above are for that form. A lower form may still have been missed. Zero-point motion and the entropy of vibrations are left out."]}, "run_times": {"this_property": ["Choice of a supercell: 2 s on 16 vCPUs (AMD EPYC).", "r²SCAN single point, 3 runs (12 atoms, 1,323 k-points): 25 to 34 s each on 4 vCPUs (Intel Xeon), summing to 93 s.", "r²SCAN single point, 10 runs (108 atoms): from 72 s (18 k-points, spin-polarised) to 19 min (147 k-points) on 16 vCPUs, summing to 63 min.", "r²SCAN relaxation in a fixed cell, 14 runs (108 atoms, 18 k-points): from 21 s (3 steps) to 10 min (10 steps) on 16 vCPUs, summing to 48 min.", "Together these used 30 vCPU-hours.", "Its runs, timed or not, include those on the perfect crystal, but not any shared ones behind its elements' energies and its competing phases."]}}